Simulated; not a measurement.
{"formula": "BaLaPt2", "space_group": "R-3m", "property": "plasma frequency and Fermi velocity", "method": {"name": "r²SCAN", "program": "The DFT code and BoltzTraP2 26.3.1", "known_error": "In our tests on 28 metals, its plasma frequencies missed the measured ones by 13% in the median and were mostly too high, most of all in the magnets Fe and FeSn, at 1.7 and 2.6 times the measured."}, "notes": ["BoltzTraP2 interpolated the bands from 512 irreducible k-points. The sums over the Fermi surface are at 300 K, without spin–orbit coupling. The plasma frequency is Drude's, unscreened. All electrons are taken to have one mean free path λ, which isn't calculated. Correlations that make electrons heavier are left out."], "values": {"plasma_frequency_eV": 4.32, "rms_fermi_velocity_1e5_m_per_s": 6.56, "resistivity_times_mean_free_path_1e-16_ohm_m2": 17.7, "lowest_plasma_frequency_eV": 4.26, "highest_plasma_frequency_eV": 4.35, "resistivity_times_mean_free_path_along_best_axis_1e-16_ohm_m2": 17.7, "resistivity_times_mean_free_path_along_worst_axis_1e-16_ohm_m2": 17.7}, "structure": {"cell": {"a": 4.343, "c": 21.751}, "sites": [["Ba", "3a", 0, 0, 0], ["La", "3b", 0, 0, 0.5], ["Pt", "6c", 0, 0, 0.2405]], "relaxed_in": "r²SCAN", "starting_structure": "a calculated one from the Alexandria database"}, "ground_state": {"method": "r²SCAN", "program": "dft", "energy_above_hull_meV_per_atom": 63, "magnetic_order": "none"}, "notes_on_the_results": {"notes": ["The plasma frequency is 4.35 eV in the ab plane and 4.26 along c, with a root mean square of 4.32. On their own k-mesh, these sums have 0.49 states per eV and atom at the Fermi level."]}, "run_times": {"this_property": ["r²SCAN single point with band energies, 4 runs (4 atoms, 400 k-points): from 13 s to 29 s (both of those: bands at 320 k-points) on 4 vCPUs (Intel Xeon), summing to 90 s.", "r²SCAN single point with band energies (4 atoms, 400 k-points, bands at 512 k-points): 8 s on 16 vCPUs (Intel Xeon).", "BoltzTraP2, band interpolation and Boltzmann transport, 3 runs (4 atoms, 2 bands): from 5 s (208 irreducible k-points) to 7 s (512 irreducible k-points) on 4 vCPUs (AMD EPYC), summing to 18 s.", "Together these used 9.3 vCPU-minutes."]}}